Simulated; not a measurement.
{"formula": "TlBa2NpO6", "space_group": "C2/m", "property": "electric field gradients and quadrupole couplings", "method": {"name": "r²SCAN", "program": "dft", "known_error": "In our tests on 74 crystals, 83 quadrupole couplings of various elements lay typically 10% from the measured ones, and within 25% four times in five, though small ones can be far off."}, "notes": ["The gradients are for atoms at rest. Vzz is the tensor's principal value of largest size. A coupling is the size of eQVzz/h, for the isotope's tabulated quadrupole moment Q (Stone, IAEA, INDC(NDS)-0833, 2021). A site's number counts its element's sites in the structure's order.", "Spin–orbit coupling is left out, which can move the gradients at and beside Tl and Np. In our tests it moved some heavy elements' by next to nothing, and Bi's in Bi₂Se₃ by over half.", "We haven't compared a gradient at Tl with measurement, so the known error doesn't cover it.", "The remaining notes are on the crystal's structure and ground state.", "Where empty 5f levels set the gap, that in r²SCAN can be far narrower than a hybrid functional's, and we haven't tested it against measurement.", "With spin–orbit coupling a gap in r²SCAN is usually too narrow, so it needn't be nearer the real one than the gap without."], "caution": "Some of these results are doubtful; see the notes after them.", "structure": {"cell": {"a": 10.899, "b": 6.211, "c": 6.478, "beta": 123.06}, "sites": [["Tl", "2a", 0, 0, 0], ["Ba", "4i", 0.2474, 0, 0.7302], ["Np", "2d", 0, 0.5, 0.5], ["O", "4i", 0.3016, 0, 0.1839], ["O", "8j", 0.0723, 0.2748, 0.3653]], "relaxed_in": "r²SCAN", "starting_structure": "a calculated one from the Alexandria database"}, "values": {"sites": {"Tl": {"Vzz_1e21_V_per_m2": -9.98, "asymmetry": 0.68}, "Ba": {"Vzz_1e21_V_per_m2": -9.83, "asymmetry": 0.84, "isotope": "137Ba", "quadrupole_coupling_size_MHz": 56.1, "highest_NQR_line_MHz": 31.1}, "Np": {"Vzz_1e21_V_per_m2": null}, "O1": {"Vzz_1e21_V_per_m2": 3.32, "asymmetry": 0.45, "Vzz_axis": "towards a neighbouring Np", "isotope": "17O", "quadrupole_coupling_size_MHz": 2.06, "highest_NQR_line_MHz": 0.594}, "O2": {"Vzz_1e21_V_per_m2": 3.04, "asymmetry": 0.12, "Vzz_axis": "towards a neighbouring Np", "isotope": "17O", "quadrupole_coupling_size_MHz": 1.88, "highest_NQR_line_MHz": 0.563}}}, "ground_state": {"method": "r²SCAN", "program": "dft", "energy_above_hull_meV_per_atom": 84, "magnetic_order": "none"}, "notes_on_the_results": {"notes": ["In 10²¹ V/m², Vzz comes out as −17.2 (asymmetry 0.14) at Np. That isn't given as a value, since the f shell may be partly filled, and this calculation can't be relied on for which of its orbitals are filled.", "By Löwdin's projections, O1's p orbital along the axis of Vzz holds 1.49 electrons, and the two across it 1.63 each on average; O2's p orbital along the axis of Vzz holds 1.50 electrons, and the two across it 1.63 each on average. These counts move charge from anions to cations, so they compare only between sites with like neighbours, and to about 0.03 electron. In our tests an imbalance of under 0.2 electron followed the gradient poorly.", "Where the asymmetry is near 1, Vzz's sign and axis say little."]}, "run_times": {"this_property": ["r²SCAN single point with electric field gradients (10 atoms, 200 k-points): 34 s on 4 vCPUs (Intel Xeon).", "r²SCAN single point (10 atoms, 200 k-points): 22 s on 4 vCPUs (AMD EPYC).", "Together these used 3.7 vCPU-minutes."]}}